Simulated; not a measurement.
{"formula": "CuCoS2", "space_group": "P2_1/m", "property": "effective masses", "method": {"name": "r²SCAN without spin–orbit coupling or phonons, as the bare bands' conductivity masses, averaged over each edge's carriers at 300 K", "program": "The DFT code and BoltzTraP2 26.3.1", "known_error": "We have no test on the edges of a gap that may lie between d levels, whose masses depend strongly on the functional."}, "notes": ["A carrier's mass is the harmonic mean over directions.", "The distance to the next band is the least at one k-point, among the states within 0.1 eV of the edge.", "Coordinates of k are in the reciprocal axes of the conventional cell.", "The remaining notes are on the crystal's structure and ground state.", "r²SCAN puts Cu's and Ag's filled d levels too high, so such a compound's gap is typically 0.6 to 1.1 eV too narrow, and can close."], "caution": "Some of these results are doubtful; see the notes after them.", "values": {"electron_mass_mₑ": 0.56, "electron_masses_by_direction_mₑ": {"at 5° from the normal to the ab plane": 0.49, "along b": 0.56, "at 5° from a": 0.65}, "electron_density_of_states_mass_mₑ": 1.7, "effective_density_of_conduction_states_at_300_K_per_cm3": 5.6e+19, "conduction_bottom_at": "near k = (0.29, 0.31, −0.4)", "distance_to_the_next_conduction_band_eV": 0.32, "hole_mass_mₑ": 1.4, "hole_masses_by_direction_mₑ": {"at 7° from c": 0.87, "along b": 1.6, "at 7° from the normal to the bc plane": 2.9}, "hole_density_of_states_mass_mₑ": 2.3, "effective_density_of_valence_states_at_300_K_per_cm3": 8.6e+19, "valence_top_at": "zone-boundary point k = (0, 0, 0.5)", "distance_to_the_next_valence_band_eV": 0.0}, "structure": {"cell": {"a": 5.817, "b": 3.355, "c": 6.847, "beta": 106.46}, "sites": [["Cu", "2e", 0.1996, 0.25, 0.0021], ["Co", "2e", 0.7503, 0.25, 0.4941], ["S", "2e", 0.1367, 0.25, 0.6774], ["S", "2e", 0.3528, 0.25, 0.3268]], "relaxed_in": "r²SCAN", "starting_structure": "a calculated one from the Alexandria database"}, "ground_state": {"method": "r²SCAN", "program": "dft", "energy_above_hull_meV_per_atom": 58, "magnetic_order": "none"}, "notes_on_the_results": {"notes": ["HSE06 puts the conduction bottom near k = (0.45, 0, −0.06), so the electrons' masses may differ from these.", "The gap of these bands, 0.54 eV, is well under HSE06's with spin–orbit coupling, 1.26, but HSE06 can overstate the gaps of such compounds, so either may be the nearer."]}, "run_times": {"this_property": ["r²SCAN single point with band energies, 2 runs (8 atoms, 168 k-points): 9 s (bands at 1 k-point) and 15 s (bands at 118 k-points) on 4 vCPUs (AMD EPYC).", "r²SCAN single point with band energies, 4 runs (8 atoms, 168 k-points): from 7 s (bands at 295 k-points) to 9 s (bands at 320 k-points) on 16 vCPUs (AMD EPYC), summing to 33 s.", "BoltzTraP2, band interpolation and Boltzmann transport (8 atoms, 4 bands, 642 irreducible k-points): 12 s on 4 vCPUs (AMD EPYC).", "Together these used 11 vCPU-minutes."]}}